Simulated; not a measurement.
{"formula": "Cs2CuHgF6", "space_group": "I4/mmm", "property": "relaxed structure and formation energy", "method": {"name": "r²SCAN+U (U = 3 eV on Cu)", "program": "dft", "known_error": "On oxides, oxysalts and halides of mono- and divalent Cu in our tests, each left out of the fit of its elements' energies, it missed measured formation enthalpies by 0.02 eV per atom on average. Its competing phases and elements may have used any of our builds. Put on one zero, their energies agreed within 0.13 meV per atom in nine of ten, but about one magnetic run in fifty ended in another state."}, "notes": ["A learned potential took the relaxation's first steps, and DFT finished it. No distortion of lower symmetry was looked for, except any that an order of spins or orbitals brings, so the crystal may be unstable against one.", "The values with spin–orbit coupling rest on a further run, with no atom moved and the spins started along c. All the others leave it out.", "The hull is built from a list of measured and predicted phases of these elements, in the same method. Most of those were relaxed by a learned potential and then loosely by DFT, which in a few left the potential's cell as it was.", "The energies of the metals with a U, and of O₂, F₂ and Cl₂, each have a shift that is fitted to measured formation enthalpies.", "A label such as F1 counts that element's sites, in the structure's order.", "The formation energy is relative to bcc Cs, Cu's fitted energy, solid Hg and F₂'s fitted energy.", "Our list of phases has no other structure of this formula, so none was compared.", "In our tests on five chlorides and bromides, the gap in r²SCAN with a U was up to 1.5 eV too narrow. We have tested no fluoride, whose gap may be several eV too narrow.", "r²SCAN+U can choose the wrong magnetic order, or give one to a crystal that really has none.", "With a U, an order of the d orbitals can distort a crystal far more than it really does."], "caution": "Some of these results are doubtful; see the notes after them.", "values": {"formation_energy_eV_per_atom": -2.311, "energy_above_hull_meV_per_atom": 0, "band_gap_eV": 2.54, "gap_is_direct": false, "least_direct_gap_eV": 3.05, "density_g_per_cm3": 6.07, "volume_Å3_per_atom": 17.63, "magnetic_order": "ferromagnetic", "kind_of_order_is_decided_in_this_method": false, "net_moment_μB_per_formula_unit": 1.0, "formation_energy_with_spin_orbit_eV_per_atom": -2.307, "band_gap_with_spin_orbit_eV": 2.49, "dimensions_of_bonding": 3, "is_polar": false, "nearest_neighbours_Å": {"Cu–F": 1.91, "Hg–F": 2.08, "Cs–F": 3.12}, "neighbours": {"Cs": "12 F (4 at 3.12 and 8 at 3.18 Å) [CsF₁₂ cuboctahedron]", "Cu": "6 F (4 at 1.91 and 2 at 2.45 Å)", "Hg": "6 F (2 at 2.08 and 4 at 2.50 Å, the nearest two 180° apart)", "F1": "1 Hg at 2.08 Å, 1 Cu at 2.45 Å (Hg–F–Cu 180°) and 4 Cs at 3.12 Å", "F2": "1 Cu at 1.91 Å, 1 Hg at 2.50 Å (Cu–F–Hg 180°) and 4 Cs at 3.18 Å"}, "shortest_distances_of_other_pairs_Å": {"Cs–Cu": 3.85, "Cs–Hg": 3.85}, "lowest_mixture_of_other_formulas": [{"formula": "Cs7Cu6F19", "space_group": "P2_1/c", "share_of_atoms": 0.533, "formation_energy_eV_per_atom": -2.425, "structure_is_from": "the Materials Project"}, {"formula": "CsHgF3", "space_group": "Pm-3m", "share_of_atoms": 0.417, "formation_energy_eV_per_atom": -2.215, "structure_is_from": "the Materials Project"}, {"formula": "HgF2", "space_group": "Fm-3m", "share_of_atoms": 0.05, "formation_energy_eV_per_atom": -1.628, "structure_is_from": "the Materials Project"}], "energy_above_that_mixture_meV_per_atom": -13}, "structure": {"cell": {"a": 6.237, "c": 9.063}, "sites": [["Cs", "4d", 0, 0.5, 0.25], ["Cu", "2a", 0, 0, 0], ["Hg", "2b", 0, 0, 0.5], ["F", "4e", 0, 0, 0.2705], ["F", "8h", 0.217, 0.217, 0]], "relaxed_in": "r²SCAN+U (U = 3 eV on Cu)", "before_relaxation": {"source": "a calculated one from the Open Quantum Materials Database", "space_group": "Fm-3m", "cell": {"a": 8.587}, "sites": [["Cs", "8c", 0.25, 0.25, 0.25], ["Cu", "4a", 0, 0, 0], ["Hg", "4b", 0.5, 0.5, 0.5], ["F", "24e", 0.2342, 0, 0]]}}, "notes_on_the_results": {"notes": ["Another state ties with parallel spins, which are shown by convention.", "The crystal's relaxation began in space group Fm-3m with 10 atoms in the primitive cell, and didn't keep that symmetry.", "Through its 6 F, Cu shares corners with 6 Hg. Through its 6 F, Hg shares corners with 6 Cu. That count leaves out Cs.", "The relaxed crystal is itself among the listed phases, one from our own calculations.", "The magnetic order is undecided, since the lowest states are too close to rank with confidence.", "The gap depends on the order: in r²SCAN+U and on the same k-points, another state, with opposed spins and no net moment, has a gap that is 0.27 eV wider.", "Occupations of the d shells' natural orbitals, out of 1 for each spin, with U = 3 eV on Cu: Cu, majority 1.00 × 2, 0.99 × 2, 0.98 and minority 1.00 × 2, 0.99, 0.98, 0.24.", "The electrons with a U may settle in several states, and this is the lowest that a search found in this cell. The orbitals with a U have less symmetry than the starting structure, and the atoms were free to follow.", "The band gap runs from the top of the valence bands at the zone-boundary point k = (0.5, 0.5, 0) in the majority spin to the bottom of the conduction bands at the zone-boundary point k = (0.5, 0.5, 0.5) in the other. The least direct gap within one spin lies at Γ. Here k is in the reciprocal axes of the conventional cell."]}, "run_times": {"relaxation_and_ground_state": ["The learned potential PET-MAD, first guess at the structure, which DFT may not use (10 atoms): 11 s on 4 vCPUs (Intel Xeon).", "r²SCAN+U single point (10 atoms, 4×4×4 k-mesh, spin-polarised): 20 s on 4 vCPUs (Intel Xeon).", "r²SCAN+U search for the lowest filling of the orbitals, 3 runs (10 atoms, 16 k-points, spin-polarised, light settings): 16 to 41 s each on 4 vCPUs (Intel Xeon), summing to 97 s.", "r²SCAN+U single point, 17 runs: from 5 s (10 atoms, 75 k-points, light settings) to 45 s (20 atoms, 32 k-points, spin-polarised, light settings) on 4 vCPUs (Intel Xeon), summing to 5.0 min.", "r²SCAN+U single point (20 atoms, 108 k-points, spin-polarised): 24 s on 16 vCPUs (Intel Xeon).", "r²SCAN+U relaxation, 2 runs (10 atoms, spin-polarised): 32 s (5×5×5 k-mesh, 6 steps) and 39 s (75 k-points, 8 steps) on 4 vCPUs (Intel Xeon).", "r²SCAN+U relaxation (10 atoms, 5×5×5 k-mesh, spin-polarised, 4 steps): 16 s on 16 vCPUs (Intel Xeon).", "r²SCAN+U single point with band energies (10 atoms, 6×6×6 k-mesh, bands at 60 k-points, spin-polarised): 16 s on 16 vCPUs (Intel Xeon).", "r²SCAN+U single point with band energies, 3 runs (10 atoms, spin-polarised): from 25 s (75 k-points, bands at 14 k-points) to 44 s (6×6×6 k-mesh, bands at 25 k-points) on 4 vCPUs (Intel Xeon), summing to 1.9 min.", "r²SCAN+U+SOC single point with band energies (10 atoms, 75 k-points, bands at 14 k-points): 7 s on 16 vCPUs (AMD EPYC).", "Together these used 57 vCPU-minutes."]}}